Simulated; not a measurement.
{"formula": "HfTiNb4", "space_group": "P-1", "property": "plasma frequency and Fermi velocity", "method": {"name": "r²SCAN", "program": "The DFT code and BoltzTraP2 26.3.1", "known_error": "In our tests on 28 metals, its plasma frequencies missed the measured ones by 13% in the median and were mostly too high, most of all in the magnets Fe and FeSn, at 1.7 and 2.6 times the measured."}, "notes": ["BoltzTraP2 interpolated the bands from 16504 irreducible k-points. The sums over the Fermi surface are at 300 K, without spin–orbit coupling. The plasma frequency is Drude's, unscreened. All electrons are taken to have one mean free path λ, which isn't calculated. Correlations that make electrons heavier are left out."], "structure": {"cell": {"a": 3.351, "b": 5.527, "c": 6.714, "alpha": 68.33, "beta": 88.18, "gamma": 75.13}, "sites": [["Hf", "1a", 0, 0, 0], ["Ti", "1b", 0, 0, 0.5], ["Nb", "2i", 0.3336, 0.3507, 0.6522], ["Nb", "2i", 0.3347, 0.3504, 0.1635]], "relaxed_in": "r²SCAN", "starting_structure": "a calculated one from the Alexandria database"}, "values": {"plasma_frequency_eV": 5.27, "rms_fermi_velocity_1e5_m_per_s": 3.88, "resistivity_times_mean_free_path_1e-16_ohm_m2": 7.32, "lowest_plasma_frequency_eV": 4.41, "highest_plasma_frequency_eV": 5.78, "resistivity_times_mean_free_path_along_best_axis_1e-16_ohm_m2": 6.15, "resistivity_times_mean_free_path_along_worst_axis_1e-16_ohm_m2": 10.4}, "ground_state": {"method": "r²SCAN", "program": "dft", "energy_above_hull_meV_per_atom": 65, "magnetic_order": "none"}, "notes_on_the_results": {"notes": ["The plasma frequency is 5.78 eV at 19° from a, 5.51 at 17° from c and 4.41 at 5° from the normal to the ac plane, with a root mean square of 5.27. On their own k-mesh, these sums have 1.31 states per eV and atom at the Fermi level.", "The resistivity times λ is 6.15 × 10⁻¹⁶ Ω m² at 4° from a, 6.63 at 6° from c and 10.4 at 6° from the normal to the ac plane, with a harmonic mean of 7.32."]}, "run_times": {"this_property": ["r²SCAN single point with band energies, 21 runs (6 atoms, 420 k-points): from 9 s (bands at 320 k-points) to 52 s (bands at 1,989 k-points) on 16 vCPUs, summing to 7.6 min.", "BoltzTraP2, band interpolation and Boltzmann transport, 3 runs (6 atoms, 9 bands): from 7 s (338 irreducible k-points) to 42 s (2,692 irreducible k-points) on 4 vCPUs (Intel Xeon), summing to 63 s.", "BoltzTraP2, band interpolation and Boltzmann transport, 2 runs (6 atoms, 9 bands): 2.2 min (7,957 irreducible k-points) and 12 min (16,504 irreducible k-points) on 32 vCPUs.", "Together these used 9.4 vCPU-hours."]}}